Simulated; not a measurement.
{"formula": "SmCu4Ag", "space_group": "F-43m", "property": "electric field gradients and quadrupole couplings", "method": {"name": "r²SCAN", "program": "our DFT code", "known_error": "In our tests on 74 crystals, 83 quadrupole couplings of various elements lay typically 10% from the measured ones, and within 25% four times in five, though small ones can be far off."}, "notes": ["The gradients are for atoms at rest. Vzz is the tensor's principal value of largest size. A coupling is the size of eQVzz/h, for the isotope's tabulated quadrupole moment Q (Stone, IAEA, INDC(NDS)-0833, 2021).", "In our tests on five metals of lanthanides with 4f in the core, each relaxed in both codes, our DFT code's and VASP's gradients at atoms other than the lanthanide and Pt differed by up to a quarter, and small ones and their asymmetries by more.", "Any hyperfine field from the 4f moments of Sm is left out.", "The remaining notes are on the crystal's structure and ground state.", "Sm is calculated as trivalent, with its 4f electrons held in the core, so their moment and levels are left out. Its PAW file is pslibrary's, regenerated with an added f projector that was set by agreement with VASP."], "values": {"sites": {"Sm": {"Vzz_1e21_V_per_m2": 0.0}, "Cu": {"Vzz_1e21_V_per_m2": -3.81, "asymmetry": 0.0, "Vzz_axis": "along ⟨111⟩", "isotope": "63Cu", "quadrupole_coupling_size_MHz": 20.3, "highest_NQR_line_MHz": 10.1}, "Ag": {"Vzz_1e21_V_per_m2": 0.0}}}, "structure": {"cell": {"a": 7.137}, "sites": [["Sm", "4a", 0, 0, 0], ["Cu", "16e", 0.6234, 0.6234, 0.6234], ["Ag", "4c", 0.25, 0.25, 0.25]], "relaxed_in": "r²SCAN", "starting_structure": "a calculated one from the Materials Project"}, "ground_state": {"method": "r²SCAN", "program": "our DFT code", "energy_above_hull_meV_per_atom": 0, "magnetic_order_without_4f_moments": "none"}, "notes_on_the_results": {"notes": ["Among the atoms of Cu, Vzz lies along 4 different directions.", "By Löwdin's projections, Cu's d orbitals hold 9.76 electrons, and dxy + dx²−y² − (dxz + dyz)/2 − dz² is 0.00, with z along the axis of Vzz. These counts move charge from anions to cations, so they compare only between sites with like neighbours, and to about 0.03 electron. A positive imbalance makes Vzz more positive, but uneven p orbitals, which aren't counted, often outweigh it."]}, "run_times": {"this_property": ["Our DFT code, r²SCAN single point with electric field gradients, 2 runs (6 atoms): 17 s (13×13×13 k-mesh) and 27 s (16×16×16 k-mesh) on 4 vCPUs (AMD EPYC).", "Our DFT code, r²SCAN single point (6 atoms, 1,024 k-points): 39 s on 4 vCPUs (Intel Xeon).", "Together these used 5.5 vCPU-minutes."]}}